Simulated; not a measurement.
{"formula": "Ni", "space_group": "P6_3/mmc", "property": "surface energy and work function", "of": {"face": "(0 0 0 1)", "terminations": ["Ni, with Ni at 2.02 Å beneath it as cut", "Ni, with Ni at 2.02 Å beneath it as cut"]}, "method": {"name": "r²SCAN on a slab", "program": "dft", "known_error": "In our r²SCAN tests on four faces of Fe and Ni, work functions were 0.25 to 1.0 eV too low, and Fe's mean surface energy matched measurement; other magnets' are untested."}, "notes": ["The slab was started in the crystal's magnetic order, and no other was tried at the face.", "The surface stress is rough: in our test on one face of a metal, it went from 0.8 to 1.9 N/m with the mesh and the thickness.", "The moments are sizes, for each element's outermost atoms, however deep those lie. Each is within a sphere whose radius is about 0.4 of its atom's shortest bond, so a change in that bond at the face changes the value by that alone.", "The cut breaks 57.4 Ni–Ni (2.47 Å) bonds per nm², for the two new faces together.", "The slab's two sides end in the same planes, but their atoms may lie differently, so its energy and stress are their means, and any pair of numbers has one for each.", "The slab is bare and stoichiometric. A learned potential (PET-OMat) chose its cut and starting positions, from which r²SCAN relaxed it, with its middle held. A reconstruction may have been missed, and no other thickness was tried.", "The remaining notes are on the crystal's structure and ground state.", "A crystal with this formula and space group has been made, but this one began from another, predicted structure, and needn't have the same arrangement of atoms.", "r²SCAN can give a metal moments that are too large, or that the real one lacks, and can choose the wrong order."], "caution": "The crystal's structure or ground state is in some doubt; see the notes after the results.", "values": {"mean_surface_energy_J_per_m2": 2.08, "work_function_eV": [4.87, 4.9], "mean_tensile_surface_stress_averaged_over_directions_N_per_m": 2.1, "outer_atoms_move_out_from_slab_middle_A": [{"Ni": -0.03}, {"Ni": -0.02}], "moment_within_spheres_of_topmost_atoms_μB": [{"Ni": 0.85}, {"Ni": 0.87}], "their_moment_within_spheres_in_the_crystal_μB": [{"Ni": 0.79}, {"Ni": 0.82}]}, "measured": ["Measured on Ni (Fm-3m): mean surface energy 2.28 J/m².", "Measured on Ni (fcc, Fm-3m): mean surface energy 2.27 J/m² (best value, extrapolated to 0 K).", "Measured on Ni (Fm-3m): mean surface energy 1.73 J/m².", "Measured on Ni (Fm-3m): work function 5.04 eV.", "Measured on Ni (Fm-3m): work function 5.15 eV (clean metal electrode).", "Measured on Ni (Fm-3m): work function 4.91 eV (approximate, photoelectric threshold)."], "structure": {"cell": {"a": 2.458, "c": 8.069}, "sites": [["Ni", "2a", 0, 0, 0], ["Ni", "2c", "1/3", "2/3", 0.25]], "relaxed_in": "r²SCAN", "starting_structure": "a calculated one from the Alexandria database", "slab": {"atoms": 8, "thickness_A": 16.1, "surface_cell": {"a": 2.46, "b": 2.46, "gamma": 120.0}}}, "ground_state": {"method": "r²SCAN", "program": "dft", "energy_above_hull_meV_per_atom": 17, "magnetic_order": "ferromagnetic"}, "notes_on_the_results": {"notes": ["The remaining notes are on the crystal's structure and ground state.", "Another structure of this formula, a measured one (COD 9013024) in space group Fm-3m, lies 17 meV per atom below the crystal."]}, "run_times": {"this_property": ["The learned potential PET-OMat, first guess at the structure, which DFT may not use (4 atoms): 7 s on 4 vCPUs (AMD EPYC).", "The learned potential PET-OMat, screening and relaxations of candidate slabs, 3 runs (at most 96 atoms): from 23 s (1 face) to 90 s (14 faces) on 16 vCPUs, summing to 2.5 min.", "r²SCAN relaxation in a fixed cell, 4 runs (spin-polarised, cell with vacuum, 4 steps): from 12 s (8 atoms, 225 k-points) to 4.2 min (20 atoms, 75 k-points) on 16 vCPUs (Intel Xeon), summing to 8.5 min.", "r²SCAN single point, 4 runs (spin-polarised): from 37 s (4 atoms, 4,356 k-points) to 6.1 min (4 atoms, 4,928 k-points) on 4 vCPUs (Intel Xeon), summing to 11 min.", "r²SCAN single point, 4 runs (spin-polarised): from 80 s (20 atoms, 154 k-points, cell with vacuum) to 4.1 min (40 atoms, 88 k-points, cell with vacuum) on 16 vCPUs (Intel Xeon), summing to 12 min.", "Together these used 6.9 vCPU-hours.", "These runs were for 4 cuts of its faces together."]}}